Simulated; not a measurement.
{"formula": "AuSb2As", "space_group": "Pmm2", "property": "orbital make-up of the electronic states", "method": {"name": "r²SCAN, with Löwdin's projections of the states", "program": "our DFT code", "known_error": "In our tests on 61 crystals, our DFT code and VASP agreed within 0.05 eV on a centre and 1 point on a share nine times in ten, but another choice of orbitals often changes a share by 10 to 60% of itself, and typically moves a centre by 0.1 eV, or by 0.3 for an early metal's d and 0.7 for a metal's p."}, "notes": ["Our DFT code projects the states on free atoms' orbitals, made orthogonal by Löwdin's method, and our own script averages over energy, so counts and shares are approximate.", "A shell's centre is the mean energy of the middle 80% of its filled states, over all its element's atoms, and its marks are the means around their 10% and 90% points. Its count includes its share of the bonds, so a formally empty shell has one too.", "Energies are from the Fermi level, and states are counted down to −12 eV, or −17 for Sb 5s, Sb 5p, As 4s and As 4p. A shell may have gaps between its marks, so its centre is a mean and needn't be a level. Weight in a distant band can pull a mark far out, and the centre too.", "Densities of states are of both spins, and are converged to about 5%, except beside narrow peaks and in dips. Those at the Fermi level are averaged over about 0.1 eV, so beside a steep edge they take in its tail.", "The rest of the states lies in shells that aren't named, such as most elements' outer s, or in no orbital, as between the atoms. Most metals' empty p shells aren't projected on, so their neighbours' counts and shares take in part of that weight.", "These states are calculated without spin–orbit coupling, which would split Au 5d and Sb 5p."], "structure": {"cell": {"a": 3.942, "b": 5.712, "c": 4.262}, "sites": [["Au", "1a", 0, 0, 0], ["Sb", "1b", 0, 0.5, 0.032], ["Sb", "1c", 0.5, 0, 0.5026], ["As", "1d", 0.5, 0.5, 0.4561]], "relaxed_in": "r²SCAN", "starting_structure": "a calculated one from the Alexandria database"}, "values": {"filled_shells": {"Au 5d": {"electrons_per_atom": 9.6, "centre_eV": -4.76, "lower_mark_eV": -5.7, "upper_mark_eV": -3.4}, "Sb 5s": {"electrons_per_atom": 1.8, "centre_eV": -9.12, "lower_mark_eV": -12.2, "upper_mark_eV": -2.9}, "Sb 5p": {"electrons_per_atom": 3.2, "centre_eV": -3.46, "lower_mark_eV": -7.8, "upper_mark_eV": -0.7}, "As 4s": {"electrons_per_atom": 1.7, "centre_eV": -11.0, "lower_mark_eV": -13.2, "upper_mark_eV": -5.3}, "As 4p": {"electrons_per_atom": 3.5, "centre_eV": -3.63, "lower_mark_eV": -8.8, "upper_mark_eV": -1.0}}, "states_at_the_fermi_level_per_eV_per_atom": 0.31, "mean_states_per_eV_per_atom_in_ranges_from_the_fermi_level": {"−1.5 to 0 eV": 0.44, "−0.3 to 0 eV": 0.35, "0 to 0.3 eV": 0.3, "0 to 1.5 eV": 0.41}, "shares_at_the_fermi_level_percent": {"Sb 5p": 62, "As 4p": 11, "Au 5d": 9, "Sb 5s": 6, "As 4s": 2, "the rest": 10}, "states_at_the_fermi_level_per_eV_per_atom_of_its_element": {"Au 5d": 0.11, "Sb 5s": 0.036, "Sb 5p": 0.39, "As 4s": 0.022, "As 4p": 0.14}}, "ground_state": {"method": "r²SCAN", "program": "our DFT code", "energy_above_hull_meV_per_atom": 40, "magnetic_order": "none"}, "notes_on_the_results": {"notes": ["Within 1.5 eV of the Fermi level the density of states, per eV and atom and averaged over about 0.1 eV, is highest (0.53) at the lower end of that range. Within 1.5 eV of the Fermi level it is lowest (0.29) at +0.15 eV."]}, "run_times": {"this_property": ["Our DFT code, r²SCAN single point with density of states (4 atoms, 432 k-points, 3,264-point k-mesh for the density of states): 62 s on 4 vCPUs (AMD EPYC)."]}}